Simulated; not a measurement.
{"formula": "YNi2Sn2", "space_group": "I4/mmm", "property": "electric field gradients and quadrupole couplings", "method": {"name": "r²SCAN", "program": "our DFT code", "known_error": "In our tests on 74 crystals, 83 quadrupole couplings of various elements lay typically 10% from the measured ones, and within 25% four times in five, though small ones can be far off."}, "notes": ["The gradients are for atoms at rest. Vzz is the tensor's principal value of largest size. A coupling is the size of eQVzz/h, for the isotope's tabulated quadrupole moment Q (Stone, IAEA, INDC(NDS)-0833, 2021).", "Spin–orbit coupling is left out, which can move the gradients at and beside Sn. In our tests it moved some heavy elements' by next to nothing, and Bi's in Bi₂Se₃ by over half.", "The gradient at Ni is less sure than the known error says. In our repeats of gradients over 0.3 × 10²¹ V/m² that passed our other checks, our DFT code's and VASP's sizes differed by over a quarter at 17 of 48 sites of Ni and 12 of 44 of Ir, against 4% of all others."], "caution": "Some of these results are doubtful; see the notes after them.", "structure": {"cell": {"a": 4.339, "c": 10.383}, "sites": [["Y", "2a", 0, 0, 0], ["Ni", "4d", 0, 0.5, 0.25], ["Sn", "4e", 0, 0, 0.3648]], "relaxed_in": "r²SCAN", "starting_structure": "a calculated one from the Open Quantum Materials Database"}, "values": {"sites": {"Y": {"Vzz_1e21_V_per_m2": -1.13, "asymmetry": 0.0}, "Ni": {"Vzz_1e21_V_per_m2": 0.33, "asymmetry": 0.0, "Vzz_axis": "along c", "isotope": "61Ni", "quadrupole_coupling_size_MHz": 1.31, "highest_NQR_line_MHz": 0.655}, "Sn": {"Vzz_1e21_V_per_m2": 12.1, "asymmetry": 0.0}}}, "ground_state": {"method": "r²SCAN", "program": "our DFT code", "energy_above_hull_meV_per_atom": 77, "magnetic_order": "none"}, "notes_on_the_results": {"notes": ["By Löwdin's projections, Ni's d orbitals hold 8.98 electrons, and dxy + dx²−y² − (dxz + dyz)/2 − dz² is +0.01, with z along the axis of Vzz. These counts move charge from anions to cations, so they compare only between sites with like neighbours, and to about 0.03 electron. A positive imbalance makes Vzz more positive, but uneven p orbitals, which aren't counted, often outweigh it.", "At Y and Sn, a coarser mesh of k-points may change the gradient by up to a quarter, or by 0.04 × 10²¹ V/m² where it is small.", "The remaining notes are on the crystal's structure and ground state.", "Another structure of this formula, one built by analogy in space group P4/nmm, lies 63 meV per atom below the crystal."]}, "run_times": {"this_property": ["Our DFT code, r²SCAN single point with electric field gradients, 2 runs (5 atoms): 23 s (1,944 k-points) and 43 s (4,000 k-points) on 4 vCPUs (Intel Xeon).", "Our DFT code, r²SCAN single point (5 atoms, 864 k-points): 16 s on 4 vCPUs (Intel Xeon).", "Together these used 5.5 vCPU-minutes."]}}